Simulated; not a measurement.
{"formula": "AgAl5Te8", "space_group": "P-42m", "property": "effective masses", "method": {"name": "r²SCAN+rVV10 without spin–orbit coupling or phonons, as the bare bands' conductivity masses, averaged over each edge's carriers at 300 K", "program": "The DFT code and BoltzTraP2 26.3.1", "known_error": "In our tests against HSE06 with spin–orbit coupling, r²SCAN's mean masses were 8% off for the electrons of 12 semiconductors and 13% off for the holes of nine, which were mostly too light."}, "notes": ["A carrier's mass is the harmonic mean over directions.", "The distance to the next band is the least at one k-point, among the states within 0.1 eV of the edge.", "Spin–orbit coupling on its heavy atoms can change the masses markedly.", "Spin–orbit coupling splits a degenerate valence top, and can make the holes' density-of-states mass lighter.", "The remaining notes are on the crystal's structure and ground state.", "r²SCAN+rVV10 puts Cu's and Ag's filled d levels too high, so such a compound's gap is typically 0.6 to 1.1 eV too narrow, and can close."], "caution": "The crystal's structure or ground state is in some doubt; see the notes after the results.", "structure": {"cell": {"a": 5.94, "c": 12.338}, "sites": [["Ag", "1a", 0, 0, 0], ["Al", "1b", 0.5, 0.5, 0.5], ["Al", "4m", 0, 0.5, 0.2516], ["Te", "4n", 0.2329, 0.2329, 0.3871], ["Te", "4n", 0.2696, 0.2696, 0.8716]], "relaxed_in": "r²SCAN+rVV10", "starting_structure": "a calculated one, made by putting other elements into a structure from the Materials Project or the Crystallography Open Database and relaxing it with the learned potential PET-OMat"}, "values": {"electron_mass_mₑ": 0.52, "electron_masses_by_direction_mₑ": {"in the ab plane": 0.49, "along c": 0.57}, "electron_density_of_states_mass_mₑ": 0.92, "effective_density_of_conduction_states_at_300_K_per_cm3": 2.2e+19, "conduction_bottom_at": "Γ", "distance_to_the_next_conduction_band_eV": 0.0, "hole_mass_mₑ": 0.77, "hole_masses_by_direction_mₑ": {"in the ab plane": 0.52, "along c": 26}, "hole_density_of_states_mass_mₑ": 2.8, "effective_density_of_valence_states_at_300_K_per_cm3": 1.2e+20, "valence_top_at": "A", "distance_to_the_next_valence_band_eV": 0.0}, "ground_state": {"method": "r²SCAN+rVV10", "program": "dft", "energy_above_hull_meV_per_atom": 8, "magnetic_order": "none"}, "notes_on_the_results": {"notes": ["Two bands meet at the conduction bottom.", "Two bands meet at the valence top.", "The remaining notes are on the crystal's structure and ground state.", "Another structure of this formula, one built by analogy with a form of AgIn₅Te₈, in space group C2, lies 6 meV per atom below the crystal."]}, "run_times": {"this_property": ["r²SCAN+rVV10 single point with band energies, 6 runs (14 atoms, 32 k-points): from 10 s (bands at 24 k-points) to 50 s (bands at 320 k-points) on 16 vCPUs (AMD EPYC), summing to 3.8 min.", "r²SCAN+rVV10 single point with band energies (14 atoms, 32 k-points, bands at 1 k-point): 17 s on 4 vCPUs (AMD EPYC).", "BoltzTraP2, band interpolation and Boltzmann transport (14 atoms, 8 bands, 600 irreducible k-points): 12 s on 4 vCPUs (AMD EPYC).", "Together these used 63 vCPU-minutes."]}}